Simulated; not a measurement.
{"formula": "Ba4Ga2O7", "space_group": "P2_1/c", "property": "point defect", "of": {"defect": "C on O's site", "site": ["O", "2a", 0, 0, 0]}, "method": {"name": "HSE06 supercell at one k-point, with the atoms held where r²SCAN left them after a search in PBEsol, and corrected for its size", "program": "VASP 6.6.1, with our DFT code for the band gap and the permittivities, and pydefect 0.10.1 for the correction", "known_error": "Only two deep acceptors' levels were checked, which were 0.06 and 0.13 eV deeper than measured."}, "notes": ["The remaining notes are on the crystal's structure and ground state.", "The gap in r²SCAN is typically 20 to 30% too narrow, by our tests."], "caution": "Some of these results are doubtful; see the notes after them.", "values": {"host_band_gap_eV": 5.04, "stable_charges": null, "transition_levels": [{"charges": "+4/+2", "above_valence_band_eV": 2.17, "below_conduction_band_eV": 2.88}, {"charges": "+2/+1", "above_valence_band_eV": 2.61, "below_conduction_band_eV": 2.43}, {"charges": "+1/-1", "above_valence_band_eV": null, "below_conduction_band_eV": null}, {"charges": "-1/-2", "above_valence_band_eV": 3.69, "below_conduction_band_eV": 1.36}]}, "structure": {"cell": {"a": 17.72, "b": 10.683, "c": 7.293, "beta": 98.77}, "sites": [["Ba", "4e", 0.0773, 0.0841, 0.6754], ["Ba", "4e", 0.0964, 0.7144, 0.5066], ["Ba", "4e", 0.2452, 0.2142, 0.9566], ["Ba", "4e", 0.2503, 0.5452, 0.7945], ["Ba", "4e", 0.4043, 0.7365, 0.5486], ["Ba", "4e", 0.4194, 0.1044, 0.6696], ["Ga", "4e", 0.0661, 0.0737, 0.2036], ["Ga", "4e", 0.2652, 0.5599, 0.299], ["Ga", "4e", 0.4106, 0.071, 0.187], ["O", "2a", 0, 0, 0], ["O", "4e", 0.0064, 0.6559, 0.1816], ["O", "4e", 0.1001, 0.5682, 0.8381], ["O", "4e", 0.1418, 0.1848, 0.1793], ["O", "4e", 0.1827, 0.5344, 0.4186], ["O", "4e", 0.2609, 0.0613, 0.6176], ["O", "4e", 0.2842, 0.7196, 0.2319], ["O", "4e", 0.3445, 0.1773, 0.2837], ["O", "4e", 0.3524, 0.0023, 0.9682], ["O", "4e", 0.4254, 0.5638, 0.8481], ["O", "4e", 0.4946, 0.1603, 0.1497]], "relaxed_in": "r²SCAN", "starting_structure": "a measured one from the Crystallography Open Database"}, "ground_state": {"method": "r²SCAN", "program": "our DFT code", "energy_above_hull_meV_per_atom": 0, "magnetic_order": "none"}, "notes_on_the_results": {"notes": ["Charges from +4 to −2 were calculated, in a supercell of 156 atoms whose images lie 12.9 Å apart. There, at one mean-value k-point, away from Γ, VASP relaxed 24 defect structures with PBEsol, and then, with r²SCAN, the best at each charge that the defect held. A relaxation stops, often at its first step in the second functional, once it is predicted to gain under 4 meV more in the first or 8 meV in the second, and that gain is counted. One that runs out of steps may have up to 50 meV left. The size correction (after Kumagai and Oba) uses a static permittivity taken as 22 to 23 by axis. In our DFT code's perturbation theory with r²SCAN a polar vibration is too near zero in frequency to fix the permittivity, and that vibration is taken as real and very soft. Of three sites it is on the one that is lowest at a charge of −2, by 0.60 and 1.00 eV in PBEsol. Its other charges were started only there, and on another site its levels may differ. Of the eleven sites that O has, only three were calculated.", "VASP then ran HSE06 on seven of the defect's structures and on the perfect cell, with the atoms held. Those are the states that were stable in r²SCAN or might become so, and the hybrid hasn't tested any other charge. The valence-band top is the perfect cell's highest level, moved by r²SCAN's step from its k-point to the true top, and the gap of 5.0 eV is HSE06's by our DFT code.", "The study in r²SCAN has these doubts. The closed shell at a charge of 0 came out unstable beside a stable open one, from whose structure it wasn't started. So a lower form or spin of it may have been missed, and its energy and levels aren't settled. The hybrid ran only on its structures, so a level beside a charge of 0 isn't settled here either.", "As the Fermi level rises through the gap, the defect's charge seems to go from +4 to +2, then +1, then −1, then −2. (+4/+2) lies 2.17 eV above the valence-band top and 2.88 eV below the conduction-band bottom. It takes more than one electron at once (negative U), and there the charge +3 lies 0.45 eV higher. (+2/+1) lies 2.61 eV above the valence-band top and 2.43 eV below the conduction-band bottom. (+1/−1) isn't settled, and came out 2.96 eV above the valence-band top and 2.08 eV below the conduction-band bottom. It takes more than one electron at once (negative U), and there the charge 0 lies 0.65 eV higher. (−1/−2) lies 3.69 eV above the valence-band top and 1.36 eV below the conduction-band bottom.", "Counting from the valence-band top, the study from r²SCAN's energies, in the same gap, has (+4/+2) at 2.06 eV; (+2/+1) at 2.58 eV; (+1/−1) at 2.81 eV; (−1/−2) at 3.80 eV. Not all of that study's levels are settled.", "At a charge of −2, it has 2 Ga at 1.89 Å, where O had 2 Ga at 1.91 Å. At a charge of −1, with one unpaired electron and 71% of the atoms' spin on one C, it has 2 Ga at 1.94 Å and 2 Ba at 2.86 Å, where O had 2 Ga at 1.91 Å and 2 Ba at 2.85 Å. At a charge of +1, with one unpaired electron and 82% of the atoms' spin on one C and one O, it has 1 O at 1.37 Å and 2 Ga at 1.96 to 2.07 Å, where O had 2 Ga at 1.91 Å, and lies 0.6 Å off the site, and one O atom has moved 1.1 Å towards the defect's site. At a charge of +2, it has 1 O at 1.26 Å and 1 Ga at 2.01 Å, where O had 2 Ga at 1.91 Å (of which 1 Ga is now 2.12 Å away), and lies 0.6 Å off the site, and one O atom has moved 1.2 Å towards the defect's site. At a charge of +4, it has 2 O at 1.25 to 1.34 Å and 1 Ga at 2.01 Å, where O had 2 Ga at 1.91 Å (of which 1 Ga is now 2.78 Å away), and lies 1.0 Å off the site, and one O atom has moved 1.7 Å towards the defect's site.", "No charge more positive than +4 was calculated, though it may reach one, so a level may be missing. Only the nearest neighbours are listed, so longer bonds may be left out.", "HSE06 often makes so wide a gap too narrow, by a few tenths of an eV or, in the widest, by over 2 eV, so levels may lie further from one edge or both than is given, and one just inside the true gap may be missed."]}, "run_times": {"this_property": ["Our DFT code, r²SCAN single point (78 atoms, 12 k-points): 63 s on 4 vCPUs (Intel Xeon 6975P-C).", "Our DFT code, HSE06 single point with band energies (78 atoms, 4 k-points, bands at 1 k-point): 11 min on 32 vCPUs (AMD EPYC).", "Our DFT code, r²SCAN single point with band energies (78 atoms, 16 k-points, bands at 4 k-points): 1.9 min on 16 vCPUs (Intel Xeon).", "Our DFT code, r²SCAN DFPT Γ-point phonons, permittivity and Born charges with their ground state (78 atoms, 12 k-points, further k-points of its own for the field's response): 18 min on 16 vCPUs (AMD EPYC).", "pydefect, finite-size charge corrections, 33 runs: 2 to 5 s each on 4 vCPUs, summing to 94 s.", "Its runs, timed or not, include those on the perfect crystal, and the semilocal search for the defect's structures."]}}